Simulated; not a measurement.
{"formula": "Ti6Al2P", "space_group": "P-62m", "property": "relaxed structure and formation energy", "method": {"name": "r²SCAN", "program": "dft", "known_error": "On alloys and other crystals with few anions or none in our tests, it missed measured formation enthalpies by 0.05 eV per atom and volumes by 1.5% on average. Its competing phases and elements may have used any of our builds. Put on one zero, their energies agreed within 0.13 meV per atom in nine of ten, but about one magnetic run in fifty ended in another state."}, "notes": ["A learned potential took the relaxation's first steps, and DFT finished it. No distortion of lower symmetry was looked for, except any that an order of spins or orbitals brings, so the crystal may be unstable against one.", "The hull is built from a list of measured and predicted phases of these elements, in the same method. Most of those were relaxed by a learned potential and then loosely by DFT, which in a few left the potential's cell as it was.", "In our tests the cohesive energies of 22 transition metals missed by 0.4 eV per atom on average, and a compound carries its elements' errors in proportion.", "The states at the Fermi level are averaged over about 0.1 eV.", "A label such as Ti1 counts that element's sites, in the structure's order.", "The formation energy is relative to ω-Ti (lower in r²SCAN than its usual form), fcc Al and black P (measured enthalpies usually start from red P or else from white P, which lies higher).", "Our list of phases has no other structure of this formula, so none was compared."], "structure": {"cell": {"a": 7.151, "c": 3.287}, "sites": [["Ti", "3f", 0.2565, 0, 0], ["Ti", "3g", 0.6123, 0, 0.5], ["Al", "2c", "1/3", "2/3", 0], ["P", "1b", 0, 0, 0.5]], "relaxed_in": "r²SCAN", "before_relaxation": {"source": "a calculated one from the Alexandria database", "space_group": "P-62m", "cell": {"a": 7.144, "c": 3.315}, "sites": [["Ti", "3f", 0.2569, 0, 0], ["Ti", "3g", 0.6136, 0, 0.5], ["Al", "2c", "1/3", "2/3", 0], ["P", "1b", 0, 0, 0.5]]}}, "values": {"formation_energy_eV_per_atom": -0.607, "energy_above_hull_meV_per_atom": 19, "cohesive_energy_eV_per_atom": 4.9, "band_gap_eV": 0.0, "states_at_fermi_level_per_eV_per_atom": 0.61, "unenhanced_sommerfeld_coefficient_mJ_per_K2_per_mol_of_atoms": 1.44, "density_g_per_cm3": 4.24, "volume_Å3_per_atom": 16.18, "magnetic_order": "none", "dimensions_of_bonding": 3, "is_polar": false, "nearest_neighbours_Å": {"Ti–P": 2.46, "Ti–Al": 2.7}, "neighbours": {"Ti1": "2 P at 2.46 Å, 2 Al at 2.70 Å and 10 Ti at 2.94 to 3.29 Å", "Ti2": "4 Al at 2.76 Å, 1 P at 2.77 Å and 8 Ti (4 at 2.94, 2 at 3.03 and 2 at 3.29 Å)", "Al": "9 Ti (3 at 2.70 and 6 at 2.76 Å) and 2 Al at 3.29 Å", "P": "9 Ti (6 at 2.46 and 3 at 2.77 Å)"}, "lowest_mixture_of_other_formulas": [{"formula": "Ti3P", "space_group": "P4_2/n", "share_of_atoms": 0.444, "formation_energy_eV_per_atom": -0.927, "structure_is_from": "the Materials Project"}, {"formula": "TiAl", "space_group": "P4/mmm", "share_of_atoms": 0.333, "formation_energy_eV_per_atom": -0.444, "structure_is_from": "the Materials Project"}, {"formula": "Ti3Al", "space_group": "P6_3/mmc", "share_of_atoms": 0.222, "formation_energy_eV_per_atom": -0.296, "structure_is_from": "the Materials Project"}], "energy_above_that_mixture_meV_per_atom": 19}, "notes_on_the_results": {"notes": ["No lower state came from starting with parallel or opposed spins."]}, "run_times": {"relaxation_and_ground_state": ["The learned potential PET-MAD, first guess at the structure, which DFT may not use (9 atoms): 16 s on 4 vCPUs (AMD EPYC).", "r²SCAN single point, 11 runs (9 atoms): from 6 s (275 k-points, light settings) to 26 s (275 k-points, spin-polarised, light settings) on 4 vCPUs (AMD EPYC), summing to 2.5 min.", "r²SCAN single point, 2 runs (18 atoms, spin-polarised, light settings): 13 s (150 k-points) and 14 s (198 k-points) on 16 vCPUs.", "r²SCAN relaxation (9 atoms, 300 k-points, 6 steps): 16 s on 4 vCPUs (AMD EPYC).", "r²SCAN relaxation (9 atoms, 735 k-points, 5 steps): 10 s on 16 vCPUs (AMD EPYC).", "r²SCAN single point with band energies (9 atoms, 432 k-points, bands at 144 k-points): 7 s on 16 vCPUs (AMD EPYC).", "Together these used 24 vCPU-minutes."]}}